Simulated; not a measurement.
{"formula": "Bi2GeSe4", "space_group": "R3m", "property": "Seebeck coefficient against doping and temperature", "of": {"carriers": "holes"}, "method": {"name": "Boltzmann equation at a constant relaxation time, on HSE06's bands with spin–orbit coupling, as our own script fitted them to its levels and r²SCAN's", "program": "The DFT code and BoltzTraP2 26.3.1", "known_error": "In our tests on five undoped semimetals at 300 K, it had the wrong sign in two, and missed the measured coefficients by 8 to 79 μV/K, while it gave another, Fe₂VAl, a false gap of about 1 eV. In later tests with the DFT code on ScAs and WSi₂, whose bands overlap by over 1 eV, it had the right signs, and missed their small coefficients by up to 7 μV/K. In our tests on 16 doped crystals with gaps under 1 eV in r²SCAN, it missed 66 measured coefficients by 20 μV/K in the median, and nine in ten by under 70."}, "notes": ["BoltzTraP2 interpolated the bands from 416 k-points that symmetry leaves distinct, and misses further points near the edges by about 1 meV.", "Each mass is that of one parabolic band with as many holes and the same conductivity or Seebeck coefficient. Those are of the holes alone, and count the undoped crystal's own among them.", "The values without an axis are for grains of all orientations side by side.", "While one sign of carrier conducts, the coefficient depends on how the relaxation time changes with energy, and not on its length. The second set of values has scattering in proportion to the density of states, which in doped crystals missed measurements by more, nearly always falling short, and sometimes had the wrong sign.", "The highest power factor is sought among the dopings of 10¹⁷ to 10²¹ per cm³ that give the coefficient the carriers' own sign, and leave the Fermi level within 0.5 eV of the gap.", "Doping only moves the Fermi level in the static crystal's bands, which is crude at 10²¹ per cm³. Phonon drag and polarons are left out, and whether the crystal can be so doped or so heated isn't calculated.", "The remaining notes are on the crystal's structure and ground state.", "Without spin–orbit coupling, the gap in r²SCAN+rVV10 of a compound of Pb, Bi or Po can be far wider than the real one, as it is in PbTe and Bi₂Te₃.", "With spin–orbit coupling a gap in r²SCAN+rVV10 is usually too narrow, so it needn't be nearer the real one than the gap without."], "caution": "Some of these results are doubtful; see the notes after them.", "structure": {"cell": {"a": 4.068, "c": 39.996}, "sites": [["Bi", "3a", 0, 0, 0], ["Bi", "3a", 0, 0, 0.4317], ["Ge", "3a", 0, 0, 0.5709], ["Se", "3a", 0, 0, 0.1378], ["Se", "3a", 0, 0, 0.2927], ["Se", "3a", 0, 0, 0.7147], ["Se", "3a", 0, 0, 0.8736]], "relaxed_in": "r²SCAN+rVV10", "starting_structure": "a calculated one, made by putting other elements into a structure from the Materials Project or the Crystallography Open Database and relaxing it with the learned potential PET-OMat"}, "values": {"net_doping_per_cm3": [1e+18, 1e+19, 1e+20, 1e+21], "seebeck_coefficient_microvolt_per_K": {"300 K": [68, 129, 91, 25], "600 K": [30, 51, 123, 45], "900 K": [3, 12, 83, 66]}, "seebeck_coefficient_with_scattering_by_density_of_states_microvolt_per_K": {"300 K": [69, 67, 5, -10], "600 K": [-16, -7, 21, 0], "900 K": [-48, -45, -15, 7]}, "seebeck_coefficient_by_axis_microvolt_per_K": {"a": {"300 K": [48, 121, 94, 24], "600 K": [10, 32, 120, 44], "900 K": [-13, -4, 71, 64]}, "c": {"300 K": [156, 160, 81, 28], "600 K": [148, 153, 135, 50], "900 K": [112, 118, 142, 75]}}, "conductivity_over_relaxation_time_1e18_per_ohm_m_s": {"300 K": [1.3, 1.8, 7.7, 29], "600 K": [3.8, 3.9, 6.7, 27], "900 K": [6.6, 6.6, 7.7, 25]}, "conductivity_over_relaxation_time_by_axis_1e18_per_ohm_m_s": {"a": {"300 K": [1.6, 2.1, 9.1, 35], "600 K": [4.9, 5.0, 8.1, 33], "900 K": [8.7, 8.6, 9.6, 31]}, "c": {"300 K": [0.74, 1.1, 4.8, 16], "600 K": [1.6, 1.8, 3.8, 15], "900 K": [2.5, 2.6, 3.8, 14]}}, "undoped_seebeck_coefficient_microvolt_per_K": {"300 K": 57, "600 K": 28, "900 K": 2}, "undoped_seebeck_coefficient_with_scattering_by_density_of_states_microvolt_per_K": {"300 K": 67, "600 K": -17, "900 K": -49}, "undoped_seebeck_coefficient_by_axis_microvolt_per_K": {"a": {"300 K": 35, "600 K": 8, "900 K": -14}, "c": {"300 K": 153, "600 K": 147, "900 K": 111}}, "undoped_conductivity_over_relaxation_time_1e18_per_ohm_m_s": {"300 K": 1.3, "600 K": 3.8, "900 K": 6.6}, "undoped_conductivity_over_relaxation_time_by_axis_1e18_per_ohm_m_s": {"a": {"300 K": 1.6, "600 K": 4.9, "900 K": 8.7}, "c": {"300 K": 0.7, "600 K": 1.6, "900 K": 2.5}}, "undoped_carriers_of_each_sign_per_cm3": {"300 K": 6.7e+18, "600 K": 3e+19, "900 K": 6.5e+19}, "fermi_level_below_the_valence_band_top_eV": {"300 K": [0.01, 0.03, 0.11, 0.33], "600 K": [0.0, 0.01, 0.08, 0.31], "900 K": [-0.02, -0.01, 0.04, 0.3]}, "conductivity_mass_in_electron_masses": {"300 K": [0.22, 0.24, 0.37, 0.99], "600 K": [0.4, 0.41, 0.48, 1.0], "900 K": [0.58, 0.59, 0.64, 1.1]}, "seebeck_mass_in_electron_masses": {"300 K": [0.48, 0.51, 0.7, 0.83], "600 K": [0.68, 0.68, 0.73, 0.76], "900 K": [0.76, 0.76, 0.77, 0.77]}, "highest_power_factor_over_relaxation_time_1e10_W_per_m_K2_s": {"300 K": 6.6, "600 K": 12, "900 K": 15}, "doping_at_that_power_factor_per_cm3": {"300 K": 7e+19, "600 K": 2e+20, "900 K": 4e+20}, "seebeck_coefficient_at_that_power_factor_microvolt_per_K": {"300 K": 108, "600 K": 110, "900 K": 100}, "gap_of_these_bands_eV": 0.03}, "ground_state": {"method": "r²SCAN+rVV10", "program": "dft", "energy_above_hull_meV_per_atom": 47, "magnetic_order": "none"}, "notes_on_the_results": {"notes": ["The bands are r²SCAN's, corrected by a fit to HSE06's own levels at 45 k-points. Near the edges the fit misses a point that is left out of it by about 3 meV, on average.", "The bands have a gap of 0.03 eV, against next to no gap or overlap in r²SCAN with spin–orbit coupling. A narrow gap or an overlap can change much with the method, and these results with it. HSE06 was made self-consistent on a thin k-mesh, which can widen a narrow gap by about 0.05 eV.", "Within 0.3 eV of their top, the valence bands have maxima at a point near k = (0, 0.09, 0.35) (6 valleys, in one spin–orbit branch) and at a point near k = (0.16, 0, 0.52) (6 valleys, in one spin–orbit branch, 0.22 eV lower). Here k is in the reciprocal axes of the conventional cell. Valleys with a barrier of under 15 meV between them count as one. Where the coupling parts the spins, a valley that is named for a point may lie beside it.", "The undoped crystal's own electrons and holes change the coefficient by 10 μV/K or more up to 10¹⁹ per cm³ at 300 K, up to 10²⁰ at 600 K and up to 10²⁰ at 900 K, and the second set's often at heavier doping and lower temperature too. Those values hang on the gap, and on giving electrons and holes the same relaxation time.", "The undoped values hang on the gap, and the coefficient above all on the assumption that electrons and holes have the same relaxation time. At 600 and 900 K the two sets disagree even in its sign, so the bands alone don't settle it.", "The remaining notes are on the crystal's structure and ground state.", "Another structure of this formula, one built by analogy with a form of PbBi₂Se₄, in space group R-3m, lies 20 meV per atom below the crystal."]}, "run_times": {"this_property": ["r²SCAN single point, 2 runs (7 atoms): 5 s (64 k-points) and 7 s (256 k-points) on 4 vCPUs (AMD EPYC 9R45).", "r²SCAN single point with band energies, 2 runs (7 atoms, 128 k-points): 16 s (bands at 22 k-points) and 23 s (bands at 89 k-points) on 4 vCPUs.", "r²SCAN+SOC single point with band energies, 6 runs (7 atoms, 98 k-points): from 13 s (bands at 16 k-points) to 42 s (bands at 104 k-points) on 16 vCPUs, summing to 2.4 min.", "r²SCAN+SOC single point with band energies (7 atoms, 98 k-points, bands at 4 k-points): 2.0 min on 4 vCPUs (AMD EPYC 7R43).", "Gaussian-process model of a hybrid's correction to the bands, 3 runs: 2 s each on 4 vCPUs (AMD EPYC), summing to 6 s.", "HSE06+SOC single point with band energies, 2 runs (7 atoms, 16 k-points, light settings): 2.7 min (bands at 23 k-points) and 3.0 min (bands at 18 k-points) on 16 vCPUs.", "BoltzTraP2, band interpolation and Boltzmann transport (7 atoms, 8 bands, 416 irreducible k-points): 15 s on 4 vCPUs (AMD EPYC).", "BoltzTraP2, band interpolation and search for valleys (7 atoms, 8 bands, 416 irreducible k-points): 15 s on 4 vCPUs (AMD EPYC).", "Together these used 2.4 vCPU-hours."]}}